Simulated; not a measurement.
{"formula": "TiV2O6", "space_group": "Cm", "property": "electric field gradients and quadrupole couplings", "method": {"name": "r²SCAN+U (U = 1.4 eV on Ti and 1 eV on V)", "program": "dft", "known_error": "In our tests on 74 crystals, none a known magnet or with a U, 83 quadrupole couplings lay typically 10% from the measured ones, but small ones can be far off, and in four salts with nearly degenerate d orbitals Fe's Mössbauer splittings were mostly 1.6 to 3 times too large."}, "notes": ["The gradients are for atoms at rest. Vzz is the tensor's principal value of largest size. A coupling is the size of eQVzz/h, for the isotope's tabulated quadrupole moment Q (Stone, IAEA, INDC(NDS)-0833, 2021). A site's number counts its element's sites in the structure's order.", "The gradients are those of the magnetic state, whose order, uneven filling of the orbitals or slight distortion can give a site a gradient or an asymmetry that the structure's symmetry forbids. Where it makes a site's atoms differ, the largest is given. An NQR line leaves out the hyperfine field of that order, which would split it.", "The remaining notes are on the crystal's structure and ground state.", "r²SCAN+U can choose the wrong magnetic order, or give one to a crystal that really has none.", "A U can give moments to a compound with one d electron that really has none, as it does the metal SrVO₃, and VO₂, whose ions really pair."], "caution": "Some of these results are doubtful; see the notes after them.", "structure": {"cell": {"a": 9.202, "b": 3.829, "c": 5.902, "beta": 108.9}, "sites": [["Ti", "2a", 0, 0, 0], ["V", "2a", 0.077, 0, 0.5767], ["V", "2a", 0.726, 0, 0.3418], ["O", "2a", 0.176, 0, 0.8713], ["O", "2a", 0.1883, 0, 0.3442], ["O", "2a", 0.5487, 0, 0.0601], ["O", "2a", 0.59, 0, 0.5251], ["O", "2a", 0.8877, 0, 0.2372], ["O", "2a", 0.8936, 0, 0.6829]], "relaxed_in": "r²SCAN+U (U = 1.4 eV on Ti and 1 eV on V)", "starting_structure": "a calculated one from the Alexandria database"}, "values": {"sites": {"Ti": {"Vzz_1e21_V_per_m2": 5.5, "asymmetry": 0.75, "isotope": "49Ti", "quadrupole_coupling_size_MHz": 32.9, "highest_NQR_line_MHz": 6.62}, "V1": {"Vzz_1e21_V_per_m2": 5.47, "asymmetry": 0.69, "Vzz_axis": "at 22° to its shortest bond (to O)", "isotope": "51V", "quadrupole_coupling_size_MHz": 6.87, "highest_NQR_line_MHz": 1.4}, "V2": {"Vzz_1e21_V_per_m2": 1.51, "asymmetry": 0.86, "Vzz_axis": "at 43° to its shortest bond (to O)", "isotope": "51V", "quadrupole_coupling_size_MHz": 1.89, "highest_NQR_line_MHz": 0.373}, "O1": {"Vzz_1e21_V_per_m2": 2.41, "asymmetry": 0.68, "isotope": "17O", "quadrupole_coupling_size_MHz": 1.49, "highest_NQR_line_MHz": 0.417}, "O2": {"Vzz_1e21_V_per_m2": 2.68, "asymmetry": 0.86, "isotope": "17O", "quadrupole_coupling_size_MHz": 1.66, "highest_NQR_line_MHz": 0.448}, "O3": {"Vzz_1e21_V_per_m2": -3.82, "asymmetry": 0.15, "isotope": "17O", "quadrupole_coupling_size_MHz": 2.37, "highest_NQR_line_MHz": 0.707}, "O4": {"Vzz_1e21_V_per_m2": -4.24, "asymmetry": 0.86, "isotope": "17O", "quadrupole_coupling_size_MHz": 2.63, "highest_NQR_line_MHz": 0.711}, "O5": {"Vzz_1e21_V_per_m2": 2.34, "asymmetry": 0.23, "isotope": "17O", "quadrupole_coupling_size_MHz": 1.45, "highest_NQR_line_MHz": 0.43}, "O6": {"Vzz_1e21_V_per_m2": -3.45, "asymmetry": 0.17, "isotope": "17O", "quadrupole_coupling_size_MHz": 2.13, "highest_NQR_line_MHz": 0.637}}}, "ground_state": {"method": "r²SCAN+U", "program": "dft", "energy_above_hull_meV_per_atom": 87, "magnetic_order": "antiferromagnetic", "kind_of_order_is_decided_in_this_method": false}, "notes_on_the_results": {"notes": ["By Löwdin's projections, V1's d orbitals hold 3.21 electrons, and dxy + dx²−y² − (dxz + dyz)/2 − dz² is +0.29, with z along the axis of Vzz; V2's d orbitals hold 3.16 electrons, and dxy + dx²−y² − (dxz + dyz)/2 − dz² is +0.17, with z along the axis of Vzz. These counts move charge from anions to cations, so they compare only between sites with like neighbours, and to about 0.03 electron. A positive imbalance makes Vzz more positive, but uneven p orbitals, which aren't counted, often outweigh it.", "Where the asymmetry is near 1, Vzz's sign and axis say little.", "The remaining notes are on the crystal's structure and ground state.", "The electrons with a U may settle in several states, and this is the lowest that a search found in this cell."]}, "run_times": {"this_property": ["r²SCAN+U single point with electric field gradients (18 atoms, 200 k-points, spin-polarised): 40 s on 16 vCPUs (AMD EPYC).", "r²SCAN+U single point (18 atoms, 200 k-points, spin-polarised): 42 s on 16 vCPUs (AMD EPYC).", "Together these used 22 vCPU-minutes."]}}